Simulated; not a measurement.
{"formula": "RbK2Sn2Br7", "space_group": "Imm2", "property": "Mössbauer parameters", "of": {"nucleus": "119Sn"}, "method": {"name": "r²SCAN+rVV10", "program": "dft", "known_error": "In our tests its isomer shifts missed 27 measured ones by 0.12 mm/s on average, and its splittings were typically a quarter off, and too large for tin(II)."}, "notes": ["The parameters are for atoms at rest. Velocities are for the γ ray of 23.87 keV. The splitting has the sign of eQVzz, for the excited level's tabulated quadrupole moment Q of −132 mb (Stone, IAEA, INDC(NDS)-0833, 2021).", "The isomer shift is against CaSnO₃ or SnO₂, from the density at the nucleus by a straight line that is fitted to the measured shifts of 27 sites. How well it ranks similar crystals hasn't been tested.", "Spin–orbit coupling is left out, which can move the gradients at and beside Sn. In our tests it moved some heavy elements' by next to nothing, and Bi's in Bi₂Se₃ by over half.", "The remaining notes are on the crystal's structure and ground state.", "The gap of a halide in r²SCAN+rVV10 is typically 25 to 35% too narrow, by our tests.", "With spin–orbit coupling a gap in r²SCAN+rVV10 is usually too narrow, so it needn't be nearer the real one than the gap without."], "caution": "The crystal's structure or ground state is in some doubt; see the notes after the results.", "structure": {"cell": {"a": 6.058, "b": 22.959, "c": 6.344}, "sites": [["Rb", "2a", 0, 0, 0], ["K", "4d", 0, 0.2617, 0.5056], ["Sn", "4d", 0, 0.3806, 0.9514], ["Br", "2b", 0, 0.5, 0.8402], ["Br", "4d", 0, 0.1144, 0.4485], ["Br", "4d", 0, 0.2496, 1.0097], ["Br", "4d", 0, 0.4017, 0.3644]], "relaxed_in": "r²SCAN+rVV10", "starting_structure": "a calculated one from the Alexandria database"}, "values": {"sites": {"Sn": {"isomer_shift_mm_per_s": 3.81, "quadrupole_splitting_mm_per_s": 0.89, "Vzz_1e21_V_per_m2": -10.2, "asymmetry": 0.59, "Vzz_axis": "towards a neighbouring Br"}}}, "ground_state": {"method": "r²SCAN+rVV10", "program": "dft", "energy_above_hull_meV_per_atom": 66, "magnetic_order": "none"}, "notes_on_the_results": {"notes": ["By Löwdin's projections, Sn's valence shell holds 1.88 s and 1.55 p electrons, of which the p orbital along the axis of Vzz holds 0.55 electrons, and the two across it 0.50 each on average. These counts move charge from anions to cations, so they compare only between sites with like neighbours, and to about 0.03 electron. In our tests an imbalance of under 0.2 electron followed the gradient poorly. In a few test crystals an s electron was worth about +3.6 mm/s of shift, and a p electron −0.4.", "The remaining notes are on the crystal's structure and ground state.", "The crystal's relaxation moved far from the starting structure."]}, "run_times": {"this_property": ["r²SCAN+rVV10 single point with electric field gradients (12 atoms, 120 k-points): 59 s on 16 vCPUs (Intel Xeon).", "r²SCAN+rVV10 single point (12 atoms, 120 k-points): 27 s on 16 vCPUs (Intel Xeon).", "Together these used 23 vCPU-minutes."]}}